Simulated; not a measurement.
{"formula": "VRuSb", "space_group": "F-43m", "property": "point defect", "of": {"defect": "Ru vacancy"}, "method": {"name": "r²SCAN supercell at one k-point, searched from several starting structures in PBEsol, corrected for its size, and set against HSE06's band edges", "program": "VASP 6.6.1, with our DFT code for the band edges and the permittivity, and pydefect 0.10.1 for the correction"}, "notes": ["Charges from +2 to −2 were calculated, in a supercell of 48 atoms whose images lie 10.4 Å apart. There, at one mean-value k-point, away from Γ, VASP relaxed twelve defect structures with PBEsol, and then, with r²SCAN, the best at each charge that the defect held. A relaxation stops, often at its first step in the second functional, once it is predicted to gain under 4 meV more in the first or 8 meV in the second, and that gain is counted. One that runs out of steps may have up to 50 meV left. The size correction (after Kumagai and Oba) uses a static permittivity of 49."], "caution": "Some of these results are doubtful; see the notes after them.", "values": {"host_band_gap_eV": 1.16, "stable_charges": [2, 1], "further_charges_may_be_stable": true, "transition_levels": [{"charges": "+2/+1", "above_valence_band_eV": null, "below_conduction_band_eV": null}], "formation_energy_with_fermi_level_at_valence_band_top_eV": {"+2": 0.84, "+1": null}, "formation_energy_with_fermi_level_in_mid_gap_eV": 2.0, "growth_for_these_energies": {"favours_the_defect": "most", "chemical_potentials_from_elements_at_0_K_eV": {"Ru": -0.44}, "in_equilibrium_with": ["the phases into which the crystal would decompose, in its place", "solid RuSb₂ from the Materials Project", "solid V₂Ru from OQMD", "solid VSb from the Materials Project"]}, "opposite_growth": {"chemical_potentials_from_elements_at_0_K_eV": {"Ru": -0.26}, "in_equilibrium_with": ["the phases into which the crystal would decompose, in its place", "solid V₂Ru from OQMD", "solid V₅Ru₃ from Alexandria"], "adds_to_formation_energy_eV": 0.18}}, "structure": {"cell": {"a": 6.007}, "sites": [["V", "4a", 0, 0, 0], ["Ru", "4c", 0.25, 0.25, 0.25], ["Sb", "4b", 0.5, 0.5, 0.5]], "relaxed_in": "r²SCAN", "starting_structure": "a calculated one from the Materials Project"}, "ground_state": {"method": "r²SCAN", "program": "our DFT code", "energy_above_hull_meV_per_atom": 14, "magnetic_order": "none"}, "notes_on_the_results": {"notes": ["Aligned by the mean electrostatic potential, HSE06's valence-band top lies 0.28 eV below r²SCAN's, and its conduction-band bottom 0.45 eV above r²SCAN's, whose gap is 0.44 eV with the supercell's settings. These values leave out spin–orbit coupling, which narrows the ground state's gap by 0.03 eV. Unless it is said below, a deep level stays put while those edges move, so its depth changes by that edge's shift.", "The level (+2/+1) isn't settled: at a charge of +1, its electron might trap itself in so polar a crystal, and no distortion that would trap it was calculated. It isn't known whether the defect can turn negative.", "At a charge of +2, its 4 nearest V (at first 2.60 Å away) move about 0.05 Å outwards, and its 4 nearest Sb (at first 2.60 Å away) move about 0.2 Å inwards.", "These energies put the crystal 14 meV per atom above its competing phases of other formulas, which is within the functional's error, so it is taken as level with them, which narrows the chemical potentials' range or fixes them.", "These further numbers aren't settled. A state at a charge of +1 isn't counted, since a carrier might trap itself more deeply. If it is counted, then by r²SCAN's own states, at +2 and +1, (+2/+1) lies 0.52 eV above the valence-band top. The formation energy in mid-gap is then 1.94 eV, under the conditions of growth that favour the defect most.", "Whether a charge more negative than +1 is stable isn't known, since that turns on an energy that this method can't give.", "These numbers aren't settled, and are only for information. With the Fermi level at the valence-band top, the formation energy came out at 1.99 eV or less at a charge of +1 and 3.14 eV or less at 0. A bound isn't a run's energy, but that of the next charge with a weakly bound carrier added.", "The remaining notes are on the crystal's structure and ground state.", "In r²SCAN, a gap as narrow as this crystal's is often half the real one, or less."], "on_the_method": {"known_error": "This sort of defect wasn't checked systematically, but donors' levels deeper than 0.1 eV were 0.4 eV from measured ones on average, and anion vacancies' 0.6 eV; formation energies were 0.5 eV off for Schottky and Frenkel pairs, nearly all in halides, and a like calculation of neutral oxygen vacancies was 0.8 eV off."}}, "run_times": {"this_property": ["Our DFT code, r²SCAN single point (3 atoms, 6×6×6 k-mesh): 3 s on 4 vCPUs (AMD EPYC).", "Our DFT code, HSE06 single point with band energies (3 atoms, 7×7×7 k-mesh, bands at 7 k-points): 32 s on 16 vCPUs (AMD EPYC).", "Our DFT code, r²SCAN single point with band energies (3 atoms, 7×7×7 k-mesh, bands at 4 k-points): 3 s on 4 vCPUs (AMD EPYC).", "Our DFT code, r²SCAN DFPT Γ-point phonons, permittivity and Born charges with their ground state (3 atoms, 432 k-points, further k-points of its own for the field's response): 19 s on 4 vCPUs (AMD EPYC).", "pydefect, finite-size charge corrections, 12 runs: 1 to 3 s each on 4 vCPUs, summing to 15 s.", "Its runs, timed or not, include those on the perfect crystal, and any on an element, but not those behind its hull of competing phases."]}}